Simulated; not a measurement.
{"formula": "C6H15NO8", "space_group": "P2_1", "property": "spin–orbit splittings at the band edges", "method": {"name": "r²SCAN with spin–orbit coupling", "program": "dft", "known_error": "In our tests on 11 semiconductors with no atom heavier than tellurium, r²SCAN's split-off energies were typically 5% under the measured ones (in Carrier and Wei, arXiv:cond-mat/0403409), while its gaps are usually too narrow, and its spin splittings have had only one test against measurement (Sakano et al., arXiv:1205.3005)."}, "notes": ["The bands, and so the gap, were made self-consistent with spin–orbit coupling, with no atom moved.", "Coordinates of k are in the reciprocal axes of the conventional cell.", "The remaining notes are on the crystal's structure and ground state.", "The gap in r²SCAN+rVV10 is typically 20 to 30% too narrow, by our tests."], "values": {"r²SCAN_gap_without_the_coupling_eV": 5.06, "r²SCAN_gap_with_the_coupling_eV": 5.05, "valence_top_at": "near k = (0, 0.42, 0.5)", "conduction_bottom_at": "zone-boundary point k = (0, 0, 0.5)", "valence_spin_splitting_meV": 1, "conduction_spin_splitting_meV": 0, "conduction_spin_splitting_coefficient_α_eV_Å": "under 0.05"}, "structure": {"cell": {"a": 7.382, "b": 7.473, "c": 8.617, "beta": 92.51}, "sites": [["C", "2a", 0.1552, 0, 0.3379], ["C", "2a", 0.2048, 0.1892, 0.2868], ["C", "2a", 0.2917, 0.71, 0.4223], ["C", "2a", 0.2959, 0.6433, 0.9377], ["C", "2a", 0.334, 0.9024, 0.3793], ["C", "2a", 0.3259, 0.8352, 0.8891], ["H", "2a", 0.0552, 0.3545, 0.7391], ["H", "2a", 0.0133, 0.6359, 0.9548], ["H", "2a", 0.0755, 0.0111, 0.4417], ["H", "2a", 0.1252, 0.7165, 0.1127], ["H", "2a", 0.1277, 0.4953, 0.0768], ["H", "2a", 0.1889, 0.8223, 0.6884], ["H", "2a", 0.2457, 0.2467, 0.582], ["H", "2a", 0.2243, 0.116, 0.7263], ["H", "2a", 0.2849, 0.5557, 0.837], ["H", "2a", 0.3145, 0.4579, 0.3576], ["H", "2a", 0.3257, 0.9233, 0.9901], ["H", "2a", 0.3964, 0.9658, 0.4838], ["H", "2a", 0.4107, 0.6004, 0.0122], ["H", "2a", 0.4601, 0.8414, 0.8395], ["H", "2a", 0.4488, 0.3438, 0.7339], ["O", "2a", 0.0552, 0.9098, 0.2187], ["O", "2a", 0.1746, 0.2408, 0.1516], ["O", "2a", 0.189, 0.9002, 0.7809], ["O", "2a", 0.2081, 0.6739, 0.539], ["O", "2a", 0.2355, 0.2433, 0.6962], ["O", "2a", 0.2807, 0.283, 0.3958], ["O", "2a", 0.3485, 0.5922, 0.3251], ["O", "2a", 0.442, 0.9179, 0.2506], ["N", "2a", 0.1291, 0.6203, 0.0266]], "relaxed_in": "r²SCAN+rVV10", "starting_structure": "a measured one from the Crystallography Open Database"}, "ground_state": {"method": "r²SCAN+rVV10", "program": "dft", "energy_above_hull_meV_per_atom": 132, "magnetic_order": "none"}, "notes_on_the_results": {"notes": ["Without the coupling, neither edge is a threefold level that lies clear of the other bands, so no split-off energy is given.", "Spins at the valence edge: the band's two branches lie 1.3 meV apart. The edge lies 0.070 Å⁻¹ from the zone-boundary point k = (0, 0.5, 0.5), where time reversal makes them meet, and 12 meV higher than the band there. That is more than the splitting, so the edge has been moved by something else, and no linear coefficient describes it.", "Spins at the conduction edge: the band's two branches lie within 1 meV of each other. Near the zone-boundary point k = (0, 0, 0.5) they have no splitting that is linear in k, or one with a coefficient under 0.05 eV Å.", "The remaining notes are on the crystal's structure and ground state.", "Its volume ends 5% smaller than in the measured structure from which it began. The calculation leaves out thermal and zero-point expansion."]}, "run_times": {"this_property": ["r²SCAN single point, 2 runs (60 atoms): 10 s (3×3×3 k-mesh) and 25 s (90 k-points) on 16 vCPUs (AMD EPYC).", "r²SCAN single point with band energies, 2 runs (60 atoms, 3×3×3 k-mesh): 21 s (bands at 33 k-points) and 33 s (bands at 71 k-points) on 16 vCPUs (AMD EPYC).", "r²SCAN+SOC single point with band energies (60 atoms, 3×3×3 k-mesh, with a search for the band edges over many further k-points): 2.2 min on 16 vCPUs (AMD EPYC).", "Together these used 59 vCPU-minutes."]}}